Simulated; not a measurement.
{"formula": "BaCaMgTe3", "space_group": "Cmcm", "property": "Bader charges", "method": {"name": "r²SCAN+rVV10, with Bader's analysis of the density", "program": "our DFT code", "known_error": "In our tests on over 100 crystals, our DFT code's and VASP's mean charges of an element differed by 0.01 e in the median, and by about 0.3 e at most, in perchlorates, where our DFT code's match a calculation with all the electrons."}, "notes": ["Sites are numbered by element in the order of the structure's list, and are given only where an element's atoms differ by 0.05 e or more.", "A Bader charge is not an oxidation state: in a salt it's usually smaller, and in an alloy it also counts how the atoms share the space.", "Our own script averages the atoms' charges, and gives any maximum of the density on a bond between two like atoms of a non-metal or metalloid to those atoms.", "The values leave out spin–orbit coupling.", "The remaining notes are on the crystal's structure and ground state.", "The gap in r²SCAN+rVV10 is typically 20 to 30% too narrow, by our tests.", "With spin–orbit coupling a gap in r²SCAN+rVV10 is usually too narrow, so it needn't be nearer the real one than the gap without."], "structure": {"cell": {"a": 4.603, "b": 15.197, "c": 11.706}, "sites": [["Ba", "4c", 0, 0.247, 0.25], ["Ca", "4a", 0, 0, 0], ["Mg", "4c", 0, 0.5295, 0.25], ["Te", "4c", 0, 0.9222, 0.25], ["Te", "8f", 0, 0.3612, 0.563]], "relaxed_in": "r²SCAN+rVV10", "starting_structure": "a calculated one from the Open Quantum Materials Database"}, "values": {"mean_charges_e": {"Ba": 1.44, "Ca": 1.47, "Mg": 1.59, "Te": -1.5}, "charges_of_unlike_sites_e": {"Te1": -1.55, "Te2": -1.47}, "mean_basin_volumes_Å3": {"Ba": 29.4, "Ca": 14.7, "Mg": 7.1, "Te": 51.2}}, "ground_state": {"method": "r²SCAN+rVV10", "program": "our DFT code", "energy_above_hull_meV_per_atom": 24, "magnetic_order": "none"}, "run_times": {"this_property": ["Our DFT code, r²SCAN+rVV10 single point with Bader charges (12 atoms, 96 k-points): 29 s on 4 vCPUs (AMD EPYC)."]}}